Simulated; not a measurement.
{"formula": "RbLiHgF4", "space_group": "P2_1/m", "property": "spin–orbit splittings at the band edges", "method": {"name": "r²SCAN with spin–orbit coupling", "program": "dft", "known_error": "In our tests on 11 semiconductors with no atom heavier than tellurium, r²SCAN's split-off energies were typically 5% under the measured ones (in Carrier and Wei, arXiv:cond-mat/0403409), while its gaps are usually too narrow, and its spin splittings have had only one test against measurement (Sakano et al., arXiv:1205.3005)."}, "notes": ["The bands, and so the gap, were made self-consistent with spin–orbit coupling, with no atom moved.", "The crystal has an inversion, which with time reversal keeps every level twofold, so no band's spins are split.", "The remaining notes are on the crystal's structure and ground state.", "The gap of a halide in r²SCAN is typically 25 to 35% too narrow, by our tests.", "With spin–orbit coupling a gap in r²SCAN is usually too narrow, so it needn't be nearer the real one than the gap without."], "structure": {"cell": {"a": 5.413, "b": 5.637, "c": 7.239, "beta": 101.37}, "sites": [["Rb", "2e", 0.1951, 0.25, 0.0838], ["Li", "2e", 0.3615, 0.25, 0.6919], ["Hg", "2e", 0.8137, 0.25, 0.5389], ["F", "2e", 0.3946, 0.25, 0.4482], ["F", "2e", 0.6805, 0.25, 0.8292], ["F", "4f", 0.136, 0.0071, 0.7074]], "relaxed_in": "r²SCAN", "starting_structure": "a calculated one from the Alexandria database"}, "values": {"r²SCAN_gap_without_the_coupling_eV": 3.18, "r²SCAN_gap_with_the_coupling_eV": 3.03, "valence_top_at": "Γ", "conduction_bottom_at": "Γ", "valence_spin_splitting_meV": 0, "valence_spin_splitting_coefficient_α_eV_Å": 0, "conduction_spin_splitting_meV": 0, "conduction_spin_splitting_coefficient_α_eV_Å": 0}, "ground_state": {"method": "r²SCAN", "program": "dft", "energy_above_hull_meV_per_atom": 45, "magnetic_order": "none"}, "notes_on_the_results": {"notes": ["Without the coupling, neither edge is a threefold level that lies clear of the other bands, so no split-off energy is given."]}, "run_times": {"this_property": ["r²SCAN+SOC single point with band energies (14 atoms, 40 k-points, with a search for the band edges over many further k-points): 13 s on 16 vCPUs (Intel Xeon)."]}}